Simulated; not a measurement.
{"formula": "Cs2MnNb6Cl18", "space_group": "R-3", "property": "relaxed structure and formation energy", "method": {"name": "r²SCAN+U (U = 1.7 eV on Mn)", "program": "dft", "known_error": "On oxides and halides with a U in our tests, it missed measured formation enthalpies by 0.03 eV per atom and volumes by 1% on average. Its competing phases and elements may have used any of our builds. Put on one zero, their energies agreed within 0.13 meV per atom in nine of ten, but about one magnetic run in fifty ended in another state."}, "notes": ["A learned potential took the relaxation's first steps, and DFT finished it. No distortion of lower symmetry was looked for, except any that an order of spins or orbitals brings, so the crystal may be unstable against one.", "The hull is built from a list of measured and predicted phases of these elements, in the same method. Most of those were relaxed by a learned potential and then loosely by DFT, which in a few left the potential's cell as it was.", "The energies of the metals with a U, and of O₂, F₂ and Cl₂, each have a shift that is fitted to measured formation enthalpies.", "A label such as Cl1 counts that element's sites, in the structure's order.", "The formation energy is relative to bcc Cs, Mn's fitted energy, bcc Nb and Cl₂'s fitted energy.", "Our list of phases has no other structure of this formula, so none was compared.", "In our tests on five chlorides and bromides, the gap in r²SCAN with a U was up to 1.5 eV too narrow.", "r²SCAN+U can choose the wrong magnetic order, or give one to a crystal that really has none."], "caution": "Some of these results are doubtful; see the notes after them.", "structure": {"cell": {"a": 9.408, "c": 25.677}, "sites": [["Cs", "6c", 0, 0, 0.2753], ["Mn", "3a", 0, 0, 0], ["Nb", "18f", 0.0466, 0.1986, 0.5465], ["Cl", "18f", 0.0138, 0.2326, 0.9411], ["Cl", "18f", 0.0458, 0.2552, 0.1664], ["Cl", "18f", 0.0541, 0.2341, 0.3906]], "relaxed_in": "r²SCAN+U (U = 1.7 eV on Mn)", "before_relaxation": {"source": "a guess, made by putting other elements into another crystal's structure, and relaxing or resizing it with learned potentials", "space_group": "R-3", "cell": {"a": 9.427, "c": 25.676}, "sites": [["Cs", "6c", 0, 0, 0.2737], ["Mn", "3a", 0, 0, 0], ["Nb", "18f", 0.0469, 0.1987, 0.5466], ["Cl", "18f", 0.015, 0.2332, 0.9417], ["Cl", "18f", 0.0432, 0.2543, 0.1659], ["Cl", "18f", 0.0534, 0.234, 0.39]]}}, "values": {"formation_energy_eV_per_atom": -1.687, "energy_above_hull_meV_per_atom": 0, "band_gap_eV": 1.16, "gap_is_direct": false, "least_direct_gap_eV": 1.17, "density_g_per_cm3": 3.84, "volume_Å3_per_atom": 24.3, "magnetic_order": "ferromagnetic", "kind_of_order_is_decided_in_this_method": false, "net_moment_μB_per_formula_unit": 5.0, "dimensions_of_bonding": 3, "is_polar": false, "nearest_neighbours_Å": {"Nb–Cl": 2.45, "Mn–Cl": 2.61, "Cs–Cl": 3.57}, "neighbours": {"Cs": "12 Cl (9 at 3.57 and 3 at 3.67 Å) [CsCl₁₂ anticuboctahedron]", "Mn": "6 Cl at 2.61 Å [MnCl₆ octahedron]", "Nb": "5 Cl at 2.45 to 2.65 Å and 4 Nb at 2.93 Å", "Cl1": "1 Mn at 2.61 Å, 1 Nb at 2.65 Å (Mn–Cl–Nb 139°) and 1 Cs at 3.67 Å", "Cl2": "2 Nb at 2.45 and 2.46 Å (73° apart) and 1 Cs at 3.57 Å", "Cl3": "2 Nb at 2.46 and 2.47 Å (73° apart) and 2 Cs at 3.57 Å"}, "lowest_mixture_of_other_formulas": [{"formula": "Nb3Cl7", "space_group": "Cmce", "share_of_atoms": 0.556, "formation_energy_eV_per_atom": -1.528, "structure_is_from": "the Materials Project"}, {"formula": "Cs2Nb3Cl9", "space_group": "C2/m", "share_of_atoms": 0.259, "formation_energy_eV_per_atom": -1.784, "structure_is_by_analogy": true}, {"formula": "CsMnCl3", "space_group": "R-3m", "share_of_atoms": 0.185, "formation_energy_eV_per_atom": -1.964, "structure_is_from": "the Materials Project"}], "energy_above_that_mixture_meV_per_atom": -12}, "notes_on_the_results": {"notes": ["Another state ties with parallel spins, which are shown by convention.", "Through its 6 Cl, Mn shares corners with 6 Nb. Through its 5 Cl, Nb shares corners with 1 Mn and 4 Nb (Nb–Cl–Nb 73°). That count leaves out Cs.", "The relaxed crystal is itself among the listed phases, one built by analogy with a form of K₂MnNb₆Cl₁₈.", "The magnetic order is undecided, since the lowest states are too close to rank with confidence. The spins lie 9.4 Å or more apart and hardly couple, so they would be paramagnetic at all but the lowest temperatures.", "Occupations of the d shells' natural orbitals, out of 1 for each spin, with U = 1.7 eV on Mn: Mn, majority 1.00 × 3, 0.99 × 2 and minority 0.08 × 2, 0.02 × 3.", "The band gap runs from the top of the valence bands at the zone-boundary point k = (0, 0, 1.5) in the minority spin to the bottom of the conduction bands at a point near k = (0.3, −0.18, 0.93) in the other. At their nearest, the two edges' k-points lie 0.24 Å⁻¹ apart. The least direct gap within one spin lies at the zone-boundary point k = (0, 0, 1.5). Here k is in the reciprocal axes of the conventional cell."]}, "run_times": {"relaxation_and_ground_state": ["The learned potential PET-OMat, first guess at the structure, which DFT may not use (27 atoms): 14 s on 4 vCPUs (AMD EPYC).", "r²SCAN+U single point, 2 runs (27 atoms, 16 k-points, spin-polarised): 35 s (light settings) and 44 s on 4 vCPUs (Intel Xeon).", "r²SCAN+U single point, 6 runs (spin-polarised): from 6 s (27 atoms, 32 k-points, light settings) to 60 s (54 atoms, 32 k-points) on 16 vCPUs, summing to 2.8 min.", "r²SCAN+U relaxation (27 atoms, 16 k-points, spin-polarised, 5 steps): 12 s on 16 vCPUs (AMD EPYC).", "r²SCAN+U single point with band energies, 3 runs (27 atoms, 4×4×4 k-mesh, spin-polarised): from 27 s (bands at 22 k-points) to 85 s (bands at 39 k-points) on 16 vCPUs (Intel Xeon), summing to 2.4 min.", "Together these used 93 vCPU-minutes."]}}